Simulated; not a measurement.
{"material": "amorphous SiO₂/largely crystalline HfO₂ with an oxide layer of 75% Tm and 25% C", "family": "dipole layers between amorphous silica and largely crystalline hafnia", "design": {"dopant": "Tm", "codopant": "C", "share": 25}, "added_cations_1e14_per_cm2": {"C": 1.81, "Tm": 5.44}, "method": "Learned potentials made this structure. NEP89 quenched the two films, and PET-MAD relaxed them, and then, with every mass set to 25 u, melted the middle of the stack at 5000 K, held it at 3200 K for 4.5 ps, cooled it to 1400 K in 9 ps and then to 100 K, and relaxed it. r²SCAN in our DFT code at 500 eV (PAW, Γ point, dipole correction) then relaxed it for up to 12 steps, towards 0.12 eV/Å. Atoms tagged 0 stayed where the potentials put them, and those tagged 2 moved as one body. The undoped stacks' and crystalline oxides' values were calculated beforehand in our DFT code, with the same PAW files. A threshold shift is the vacuum step of a blank, which is the same stack with a layer of HfO₂, less this stack's. The learned potential is poor for open 4f shells, so it melted Lu in place of Tm, and only the DFT relaxation tells the two apart. There Tm is trivalent, with its 4f electrons held in the core, so their levels are left out of the gap. In trials with C alone, no chain of bonds joined the silica to the hafnia in 12 of 16 cells. The shift of such a cell is that of two separate faces with the oxide between them, and not of a bonded gate stack. About half of the carbon was free CO₂.", "check_against_measurements": "This method missed its check: for six elements, differences between mean shifts were 0.32 V off, where 0.25 was allowed and predicting no change gives 0.44. That supports a large change's direction, and not its size. The other quantities are unchecked. No measured shift was compared for C. No measured shift was compared for Tm.", "limits": "There is no silicon channel, gate metal or fixed charge, and the layer was put at the interface by hand. The potentials have no explicit long-range electrostatics. PET-MAD's energies favour large dipoles more than r²SCAN's do, so it probably exaggerates differences between layers. The slab's free faces can set its gap. The melt's height is fixed by an assumed volume for each oxide, which the added thickness mostly repeats.", "note": "This is one small glass. Its step scatters from glass to glass by 0.6 to 1.2 V, depending on the layer, so only the mean of many is a prediction. A state's shares are as our DFT code divides it among the atoms, and another division would give other shares.", "caution": "Some of these results are doubtful; see the notes after them.", "zero_of_the_shifts": "The blank only adds HfO₂ to HfO₂, which should shift nothing, yet its vacuum step lies 0.26 ± 0.05 V from that of the stack with no layer, for an unknown cause. So the zero of these shifts is unsure by about that much, and those from the blank were mostly more negative than the measured ones.", "threshold_shift_of_all_cells_V": {"mean": -0.318, "standard_error": 0.092, "cells": 124, "mean_from_the_stack_with_no_layer": -0.047}, "r2SCAN": {"vacuum_step_hafnia_less_silica_eV": 1.555, "slab_gap_eV": 2.629, "highest_filled_state_shares": {"Si": 0.0, "O": 0.96, "Hf": 0.04, "C": 0.0, "Tm": 0.0}, "lowest_empty_state_shares": {"Si": 0.31, "O": 0.68, "Hf": 0.0, "C": 0.0, "Tm": 0.0}, "threshold_shift_V": -2.516, "largest_force_left_eV_per_angstrom": 0.075, "dopants": {"C": {"effective_coordination_number": 2.46, "oxygen_bond_angstrom": 1.221, "share_of_its_oxygens_on_Si": 0.0, "share_of_its_oxygens_on_Hf": 0.4}, "Tm": {"effective_coordination_number": 5.0, "oxygen_bond_angstrom": 2.195, "share_of_its_oxygens_on_Si": 0.41, "share_of_its_oxygens_on_Hf": 0.67}}, "Si_O_Si_bridges": 40, "oxygens_on_one_Si": 14, "O_O_bonds": 0}, "structure_from_the_learned_potentials": {"cell_angstrom": [10.5, 10.5, 29.0], "elements": "Si O Si O O Si Si O Si O O O O Si O Si O O O O Si O Si O O Si Si Si O O O O Si O O Si O O O Si O O O Si O Si O O O O O O O Si Si O O O O O O O Si Si Si O Si O O Si O O Hf Hf Hf Hf Hf O O O Hf Hf O Hf Hf O O O O O O Hf O O O O O O Hf Hf O Hf O O O O O O Hf O O O Hf O Hf O Hf Hf O O O O O Hf O Hf O O O O O Hf Hf O Hf Hf O O O O O O O O C O O O Tm Tm O O Tm Tm C O Tm O O O O Tm O O O", "tags": "111100101001000000000101111000010101001010100010101100110001111111110011222122222111221121121212111112121112121222121121221212121221122121112122111111111111111111111", "positions_angstrom": [[6.951, 4.783, 8.891], [3.874, 4.332, 11.522], [4.77, 0.027, 15.91], [0.417, 5.227, 15.758], [0.617, 8.298, 5.553], [5.634, 7.336, 8.233], [3.985, 4.194, 9.98], [6.863, 6.361, 8.683], [9.547, 6.027, 16.338], [8.092, 10.269, 7.629], [0.619, 5.64, 5.688], [5.098, 8.132, 9.48], [3.835, 1.949, 5.062], [0.667, 4.243, 6.518], [4.625, 6.351, 7.407], [8.202, 0.136, 6.034], [4.425, 3.103, 7.304], [7.179, 9.641, 5.223], [0.771, 4.534, 8.117], [8.822, 2.155, 8.263], [4.677, 1.736, 8.142], [5.484, 4.269, 9.356], [8.435, 2.931, 6.896], [2.542, 8.748, 9.377], [8.997, 9.82, 12.491], [5.526, 7.912, 12.238], [3.008, 1.186, 10.59], [1.352, 7.004, 6.149], [7.817, 1.752, 5.912], [5.42, 7.312, 5.061], [9.778, 3.491, 6.196], [0.089, 9.052, 10.058], [3.579, 0.453, 5.705], [1.079, 10.283, 17.942], [2.006, 3.444, 6.086], [3.918, 8.948, 10.184], [9.753, 10.49, 5.554], [1.272, 7.04, 7.782], [4.166, 0.05, 10.298], [5.799, 8.831, 5.627], [3.772, 2.382, 9.554], [2.869, 7.014, 5.6], [8.165, 5.166, 16.209], [7.788, 0.97, 8.677], [6.238, 1.427, 8.466], [0.658, 9.84, 6.05], [7.917, 4.874, 10.221], [2.009, 0.063, 5.496], [4.012, 8.247, 11.625], [0.725, 9.852, 7.659], [7.934, 0.162, 10.123], [2.734, 1.631, 12.053], [3.978, 0.544, 7.283], [3.627, 3.347, 5.908], [10.348, 7.688, 10.905], [1.696, 0.689, 9.743], [5.976, 8.555, 7.22], [4.214, 4.76, 5.309], [7.401, 4.099, 7.419], [5.023, 7.564, 13.699], [0.328, 7.742, 12.418], [1.569, 9.118, 14.603], [7.905, 6.088, 11.369], [1.405, 5.819, 8.886], [8.008, 9.529, 11.318], [6.353, 6.553, 11.713], [1.249, 9.731, 9.171], [0.533, 6.378, 10.152], [4.566, 9.791, 5.145], [4.319, 6.324, 5.805], [3.077, 7.114, 16.534], [2.886, 5.203, 9.278], [6.889, 4.369, 22.407], [9.477, 2.616, 23.506], [4.226, 9.618, 23.498], [4.718, 7.543, 17.858], [9.479, 9.616, 23.503], [8.33, 0.87, 23.931], [5.48, 6.117, 21.923], [2.758, 6.118, 22.118], [1.643, 4.369, 22.41], [0.115, 9.828, 19.682], [4.528, 8.955, 16.287], [0.205, 1.191, 16.715], [9.476, 6.115, 23.505], [5.52, 4.372, 23.882], [9.186, 0.245, 15.642], [1.636, 4.372, 20.305], [0.27, 7.871, 23.872], [1.085, 1.63, 15.086], [8.917, 5.692, 12.505], [1.643, 7.869, 22.402], [6.321, 6.316, 17.896], [8.328, 4.369, 23.934], [3.201, 3.798, 14.639], [0.269, 4.364, 23.879], [7.096, 7.696, 20.345], [1.54, 0.899, 20.311], [2.578, 5.211, 16.039], [3.34, 4.73, 19.165], [3.892, 6.586, 19.363], [6.892, 7.864, 22.403], [1.767, 5.382, 18.047], [2.756, 2.621, 22.122], [6.568, 2.895, 17.693], [1.257, 2.486, 18.135], [4.082, 2.76, 19.439], [0.231, 2.611, 21.924], [6.044, 2.638, 19.607], [8.01, 6.115, 22.112], [6.326, 0.368, 16.14], [5.477, 2.627, 21.922], [6.893, 0.869, 22.404], [2.756, 9.62, 22.11], [7.735, 1.729, 16.03], [5.519, 0.87, 23.871], [6.182, 4.718, 16.61], [7.095, 9.515, 19.64], [8.33, 7.862, 23.931], [8.872, 9.212, 18.903], [8.005, 2.621, 22.117], [3.079, 7.873, 23.929], [6.742, 0.906, 20.251], [4.226, 2.62, 23.508], [6.412, 3.913, 13.085], [1.64, 0.869, 22.404], [0.954, 7.896, 20.072], [3.079, 0.867, 23.929], [6.265, 3.106, 15.161], [0.228, 9.62, 21.918], [5.52, 7.869, 23.875], [0.041, 2.699, 19.792], [3.27, 8.213, 14.784], [3.079, 4.372, 23.939], [4.228, 6.119, 23.508], [0.515, 6.014, 19.489], [5.479, 9.615, 21.915], [9.568, 4.551, 19.742], [6.722, 4.359, 20.232], [2.488, 6.307, 14.14], [0.235, 6.114, 21.925], [4.089, 4.486, 17.345], [0.27, 0.864, 23.878], [8.002, 9.616, 22.122], [6.903, 3.214, 13.985], [9.866, 2.528, 11.269], [7.976, 2.512, 13.984], [9.186, 2.358, 17.198], [4.423, 5.141, 13.441], [2.902, 1.724, 14.226], [5.454, 9.199, 18.642], [8.611, 7.685, 10.817], [10.01, 9.236, 14.306], [2.815, 1.168, 18.587], [10.444, 3.177, 12.014], [4.172, 10.44, 14.38], [7.814, 5.953, 19.424], [9.666, 6.465, 17.932], [6.509, 9.138, 11.801], [9.6, 7.246, 15.178], [3.767, 1.05, 16.669], [0.235, 6.01, 13.673], [0.574, 3.831, 12.755], [9.511, 1.089, 19.783], [5.09, 5.648, 15.355]]}, "structure_after_r2SCAN": {"cell_angstrom": [10.5, 10.5, 29.0], "elements": "Si O Si O O Si Si O Si O O O O Si O Si O O O O Si O Si O O Si Si Si O O O O Si O O Si O O O Si O O O Si O Si O O O O O O O Si Si O O O O O O O Si Si Si O Si O O Si O O Hf Hf Hf Hf Hf O O O Hf Hf O Hf Hf O O O O O O Hf O O O O O O Hf Hf O Hf O O O O O O Hf O O O Hf O Hf O Hf Hf O O O O O Hf O Hf O O O O O Hf Hf O Hf Hf O O O O O O O O C O O O Tm Tm O O Tm Tm C O Tm O O O O Tm O O O", "tags": "111100101001000000000101111000010101001010100010101100110001111111110011222122222111221121121212111112121112121222121121221212121221122121112122111111111111111111111", "positions_angstrom": [[6.968, 4.78, 8.884], [3.881, 4.282, 11.477], [5.004, -0.248, 15.642], [0.633, 4.978, 15.613], [0.617, 8.298, 5.553], [5.634, 7.336, 8.233], [4.005, 4.172, 9.943], [6.863, 6.361, 8.683], [9.759, 5.734, 16.22], [8.092, 10.269, 7.629], [0.619, 5.64, 5.688], [5.112, 8.131, 9.47], [3.835, 1.949, 5.062], [0.667, 4.243, 6.518], [4.625, 6.351, 7.407], [8.202, 0.136, 6.034], [4.425, 3.103, 7.304], [7.179, 9.641, 5.223], [0.771, 4.534, 8.117], [8.822, 2.155, 8.263], [4.677, 1.736, 8.142], [5.505, 4.249, 9.333], [8.435, 2.931, 6.896], [2.567, 8.73, 9.382], [9.052, 9.738, 12.45], [5.6, 7.798, 12.183], [3.044, 1.152, 10.58], [1.352, 7.004, 6.149], [7.817, 1.752, 5.912], [5.42, 7.312, 5.061], [9.778, 3.491, 6.196], [0.113, 9.013, 10.044], [3.579, 0.453, 5.705], [1.412, 9.937, 17.727], [2.006, 3.444, 6.086], [3.939, 8.922, 10.207], [9.753, 10.49, 5.554], [1.272, 7.04, 7.782], [4.201, 0.02, 10.282], [5.799, 8.831, 5.627], [3.788, 2.354, 9.529], [2.869, 7.014, 5.6], [8.395, 4.865, 16.049], [7.788, 0.97, 8.677], [6.238, 1.427, 8.466], [0.658, 9.84, 6.05], [7.997, 4.822, 10.141], [2.009, 0.063, 5.496], [4.067, 8.174, 11.618], [0.725, 9.852, 7.659], [7.937, 0.151, 10.109], [2.802, 1.573, 12.044], [3.978, 0.544, 7.283], [3.627, 3.347, 5.908], [10.376, 7.647, 10.902], [1.731, 0.668, 9.721], [5.976, 8.555, 7.22], [4.214, 4.76, 5.309], [7.401, 4.099, 7.419], [5.144, 7.34, 13.616], [0.396, 7.677, 12.396], [1.685, 8.87, 14.55], [8.007, 6.018, 11.311], [1.431, 5.809, 8.879], [8.03, 9.517, 11.305], [6.443, 6.465, 11.611], [1.269, 9.708, 9.174], [0.587, 6.348, 10.149], [4.566, 9.791, 5.145], [4.319, 6.324, 5.805], [3.271, 6.856, 16.42], [2.913, 5.175, 9.224], [7.219, 3.99, 22.204], [9.806, 2.237, 23.303], [4.556, 9.239, 23.296], [5.011, 7.211, 17.641], [9.808, 9.236, 23.3], [8.659, 0.49, 23.728], [5.81, 5.738, 21.72], [3.088, 5.739, 21.915], [1.972, 3.99, 22.207], [0.467, 9.456, 19.465], [4.68, 8.746, 16.172], [0.382, 0.918, 16.649], [9.805, 5.735, 23.302], [5.85, 3.992, 23.679], [9.336, -0.036, 15.629], [1.959, 4.008, 20.113], [0.599, 7.492, 23.669], [1.215, 1.321, 14.975], [9.058, 5.616, 12.402], [1.972, 7.49, 22.199], [6.606, 5.972, 17.77], [8.658, 3.99, 23.731], [3.415, 3.588, 14.538], [0.599, 3.985, 23.677], [7.396, 7.336, 20.162], [1.872, 0.525, 20.104], [2.774, 4.968, 15.947], [3.658, 4.409, 19.009], [4.185, 6.281, 19.151], [7.221, 7.485, 22.201], [2.046, 5.03, 17.905], [3.085, 2.242, 21.919], [6.811, 2.537, 17.488], [1.576, 2.161, 17.946], [4.377, 2.422, 19.23], [0.561, 2.232, 21.721], [6.326, 2.262, 19.443], [8.34, 5.736, 21.909], [6.556, 0.098, 15.774], [5.806, 2.248, 21.72], [7.222, 0.49, 22.201], [3.085, 9.24, 21.908], [7.946, 1.528, 15.87], [5.848, 0.491, 23.668], [6.409, 4.427, 16.478], [7.423, 9.146, 19.468], [8.659, 7.482, 23.728], [9.207, 8.823, 18.757], [8.334, 2.241, 21.914], [3.409, 7.493, 23.726], [7.099, 0.552, 20.04], [4.556, 2.241, 23.305], [6.597, 3.677, 12.867], [1.97, 0.489, 22.201], [1.287, 7.536, 19.875], [3.409, 0.488, 23.727], [6.452, 2.899, 14.945], [0.558, 9.241, 21.715], [5.85, 7.49, 23.672], [0.388, 2.377, 19.624], [3.391, 7.997, 14.701], [3.408, 3.993, 23.736], [4.557, 5.74, 23.305], [0.809, 5.663, 19.351], [5.808, 9.235, 21.712], [9.882, 4.184, 19.59], [7.017, 3.973, 20.024], [2.668, 6.089, 14.015], [0.564, 5.735, 21.722], [4.347, 4.192, 17.174], [0.599, 0.485, 23.675], [8.332, 9.237, 21.919], [7.1, 2.992, 13.781], [9.938, 2.201, 11.324], [8.182, 2.307, 13.789], [9.44, 2.225, 16.927], [4.64, 4.956, 13.395], [3.088, 1.493, 14.251], [5.813, 8.842, 18.415], [8.671, 7.601, 10.76], [10.134, 9.01, 14.259], [3.113, 0.804, 18.355], [10.458, 2.89, 12.082], [4.327, 10.1, 14.147], [8.12, 5.595, 19.282], [9.926, 6.123, 17.81], [6.551, 9.055, 11.753], [9.79, 6.986, 15.095], [4.025, 0.855, 16.346], [0.456, 5.84, 13.577], [0.544, 3.592, 12.815], [9.896, 0.766, 19.33], [5.345, 5.498, 15.298]]}, "notes_on_the_results": {"known_limit": "Where our DFT code holds a lanthanide's 4f shell in the core, it uses pslibrary's PAW files with an added f projector. That projector was set by agreement with VASP, so a repeat in VASP isn't wholly independent. "}, "run_times": ["melt and quench of 2 cells with the learned potential PET-MAD, 64 runs (165 atoms): 2,733 to 6,020 s each on 4 vCPUs (AMD EPYC).", "r²SCAN relaxation in our DFT code, 126 runs (165 atoms): 150 to 1,183 s each on 16 vCPUs (AMD EPYC, Intel Xeon).", "HSE06 single point in our DFT code, 4 runs (165 atoms): 540 to 1,807 s each on 16 vCPUs (AMD EPYC, Intel Xeon)."]}